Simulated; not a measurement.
{"formula": "Ca4CoO6", "space_group": "R-3c", "property": "band gap", "method": {"name": "HSE06, without phonons or spin–orbit coupling", "program": "dft", "known_error": "In our tests on 44 magnetic insulators of 3d metals, HSE06 missed the measured gap, mostly an edge of absorption, by 0.7 eV on average, and was usually too wide."}, "notes": ["HSE06's band edges were sought on its k-mesh, at points where the ground state's bands lie at or near their edges, and where its own levels pointed to a narrower gap. So a place that symmetry doesn't fix is usually taken from those bands, and is only rough.", "Excitations within a partly filled d shell can absorb light far below this gap.", "Coordinates of k are in the reciprocal axes of the conventional cell.", "The remaining notes are on the crystal's structure and ground state.", "r²SCAN+U can choose the wrong magnetic order, or give one to a crystal that really has none."], "values": {"band_gap_eV": 3.02, "gap_type": "indirect, but nearly direct", "valence_top_at": "near k = (0.25, 0.25, 0)", "conduction_bottom_at": "Γ", "least_direct_gap_eV": 3.03, "least_direct_gap_at": "Γ", "sizes_of_the_largest_moments_within_atomic_spheres_μB": {"Co": 1.07}}, "structure": {"cell": {"a": 9.114, "c": 11.065}, "sites": [["Ca", "6a", 0, 0, 0.25], ["Ca", "18e", 0.369, 0, 0.25], ["Co", "6b", 0, 0, 0], ["O", "36f", 0.0293, 0.1846, 0.4003]], "relaxed_in": "r²SCAN+U (U = 2.3 eV on Co)", "starting_structure": "a calculated one from the Alexandria database"}, "ground_state": {"method": "r²SCAN+U", "program": "dft", "energy_above_hull_meV_per_atom": 20, "band_gap_eV": 1.82, "magnetic_order": "antiferromagnetic"}, "run_times": {"this_property": ["HSE06 single point with band energies (22 atoms, 32 k-points, bands at 2 k-points, spin-polarised): 92 s on 16 vCPUs (AMD EPYC)."]}}